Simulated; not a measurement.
{"formula": "MoCrNiIr", "space_group": "Pmmm", "property": "orbital make-up of the electronic states", "method": {"name": "r²SCAN, with Löwdin's projections of the states", "program": "our DFT code", "known_error": "In our tests on 61 crystals, our DFT code and VASP agreed within 0.05 eV on a centre and 1 point on a share nine times in ten, but another choice of orbitals often changes a share by 10 to 60% of itself, and typically moves a centre by 0.1 eV, or by 0.3 for an early metal's d and 0.7 for a metal's p."}, "notes": ["Our DFT code projects the states on free atoms' orbitals, made orthogonal by Löwdin's method, and our own script averages over energy, so counts and shares are approximate.", "A shell's centre is the mean energy of the middle 80% of its filled states, over all its element's atoms, and its marks are the means around their 10% and 90% points. Its count includes its share of the bonds, so a formally empty shell has one too.", "Energies are from the Fermi level, and states are counted down to −12 eV, or −17 for Mo 4d and Cr 3d. A shell may have gaps between its marks, so its centre is a mean and needn't be a level. Weight in a distant band can pull a mark far out, and the centre too.", "Densities of states are of both spins, and are converged to about 5%, except beside narrow peaks and in dips. Those at the Fermi level are averaged over about 0.1 eV, so beside a steep edge they take in its tail.", "The rest of the states lies in shells that aren't named, such as most elements' outer s, or in no orbital, as between the atoms. Most metals' empty p shells aren't projected on, so their neighbours' counts and shares take in part of that weight.", "These states are calculated without spin–orbit coupling, which would split Ir 5d.", "The remaining notes are on the crystal's structure and ground state.", "r²SCAN puts the magnetic metals Cr, Fe and Co too low in energy beside many of their compounds, so one that has been made can seem unstable, most of all where that element is among its competing phases.", "r²SCAN can give a metal moments that are too large, or that the real one lacks, and can choose the wrong order."], "values": {"filled_shells": {"Mo 4d": {"electrons_per_atom": 5.3, "centre_eV": -3.17, "lower_mark_eV": -5.7, "upper_mark_eV": -0.8}, "Cr 3d": {"electrons_per_atom": 5.1, "centre_eV": -2.2, "lower_mark_eV": -4.9, "upper_mark_eV": -0.6}, "Ni 3d": {"electrons_per_atom": 8.7, "centre_eV": -2.36, "lower_mark_eV": -4.4, "upper_mark_eV": -1.1}, "Ir 5d": {"electrons_per_atom": 7.9, "centre_eV": -3.72, "lower_mark_eV": -5.5, "upper_mark_eV": -1.2}}, "states_at_the_fermi_level_per_eV_per_atom": 0.5, "mean_states_per_eV_per_atom_in_ranges_from_the_fermi_level": {"−1.5 to 0 eV": 1.08, "−0.3 to 0 eV": 0.56, "0 to 0.3 eV": 0.58, "0 to 1.5 eV": 0.84}, "shares_at_the_fermi_level_percent": {"Cr 3d": 31, "Mo 4d": 24, "Ir 5d": 19, "Ni 3d": 16, "the rest": 11}, "states_at_the_fermi_level_per_eV_per_atom_of_its_element": {"Mo 4d": 0.49, "Cr 3d": 0.61, "Ni 3d": 0.31, "Ir 5d": 0.37}}, "structure": {"cell": {"a": 3.697, "b": 3.705, "c": 3.826}, "sites": [["Mo", "1a", 0, 0, 0], ["Cr", "1f", 0.5, 0.5, 0], ["Ni", "1d", 0.5, 0, 0.5], ["Ir", "1g", 0, 0.5, 0.5]], "relaxed_in": "r²SCAN", "starting_structure": "a calculated one from the Alexandria database"}, "ground_state": {"method": "r²SCAN", "program": "our DFT code", "energy_above_hull_meV_per_atom": 79, "magnetic_order": "ferrimagnetic"}, "notes_on_the_results": {"notes": ["Within 1.5 eV of the Fermi level the density of states, per eV and atom and averaged over about 0.1 eV, is highest (1.74) at −1.45 eV. Within 1.5 eV of the Fermi level it is lowest (0.50) at the Fermi level."]}, "run_times": {"this_property": ["Our DFT code, r²SCAN single point with density of states (4 atoms, 900 k-points, 5,508-point k-mesh for the density of states, spin-polarised): 40 s on 16 vCPUs (Intel Xeon)."]}}